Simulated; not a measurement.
{"series": "Guests making the same hops into vacancies of amorphous W₃₉Si₂₃N₃₈, in which only the guest changes", "guest": "In", "host": "amorphous W₃₉Si₂₃N₃₈", "what": "One In atom on a site of W, hopping into a vacancy of that site's element beside it. A real glass needn't diffuse by vacancies, which can close up, above all when it's warm.", "method": "Plane-wave PAW DFT in our DFT code, in neutral cells at the host's own lattice, with a Gaussian smearing of 0.1 eV and no vibrational terms. r²SCAN relaxed the atoms to about 0.025 eV/Å, and ran climbing-image elastic bands to 0.06, at the one k-point (¼, ¼, ¼) and without the program's default test that a top has only one unstable direction. Its energies are single points with a search for lower electronic states, on a shifted 2×2×2 mesh, with a smooth cutoff centred on 510 eV, and are extrapolated to no smearing. PBEsol and RPBE have the same structures, scaled to the host's volume in that functional, with no relaxation or search of their own, so a very low barrier can come out negative. They start from r²SCAN's state, or for a foreign guest from V to Ni afresh, with a moment on it.", "search": "The learned potential PET-MAD-S 1.6 tried 24 random vacancies, each with up to three of its nearest like atoms. 21 stayed open at both ends of a hop with a barrier, and each took its easiest such hop. r²SCAN ran 12 of them for the host's own atom, and these are among those that it confirmed. So they aren't a fair sample of all its sites, and probably favour that atom over a guest. A guest starts from that atom's band. The potential also relaxed three bowed paths for it, and r²SCAN ran the lowest that went another way, if that was about as low. Other neighbours' hops, and the vacancy's way back round the guest, weren't tried.", "definitions": "The substitution energy is that of exchanging a host atom for the guest, with both elements as reservoirs. It and the binding count from any lower state to which the host relaxed once its atom was put back (host_settled_by_eV). A vacancy's formation energy is against its own element too. The binding is positive where the guest makes the vacancy cheaper to form. The barrier is the path's top over its start. The activation over the host's own atom is the guest's barrier, less that atom's on the same hop and less the binding. An element's reference is its crystal, relaxed in each functional: body-centred tetragonal In; body-centred cubic W. A rate is (kT/h) exp(−barrier/kT), with that prefactor assumed, for a guest that is already at the start. It ignores the hop back, and so is no rate of diffusion. Neighbours lie within 0.45 Å of the sum of the two covalent radii. Charges and volumes are Bader's, and are null where the program warned of unstable basins at or beside the guest, and for Be, whose charges proved erratic. Moments are Hirshfeld's, and in a host that is otherwise no magnet a small one on the cell alone may be an artefact. atoms_near lists those within 3.6 Å of the guest, by their x, y and z from it in Å. band is at the one k-point, and gives each image's distance of the guest from its start in Å, and its energy in eV. Of the other bands, an unfinished one was usually stopped as too high, so its top is no saddle, and one to no well ends under 0.05 eV below its top. band's_warnings are the program's own codes. estimated_change_at_a_relaxed_volume_eV comes from the pressures and the bulk modulus, and isn't included in any value.", "lab_check": "This sort of host hasn't been checked. In metallic glasses, changes between guests in the main method's mean activation over the host's own atom missed those in measured activation energies of diffusion by 105% of their size.", "known_errors": "Sites differ, and one guest's barriers in one host scatter by a median 60% of their mean. A missed path leaves a barrier too high. Twice as many bowed paths from another seed moved 48 barriers by a mean of 0.000 eV (0.0% of their mean size). Going from the one k-point to the mesh moved 1309 barriers of voids and vacancies by a mean of 0.05 eV (5% of their mean size), and a 3×3×3 mesh then moved 16 voids' barriers by a mean of 0.02 eV (1% of their mean size). VASP's r²SCAN, on the same structures, differed from 23 barriers by a mean of 0.005 eV (0.5% of their mean size). The test of a top's order left 13 voids' barriers unchanged, 12 of them in metallic glasses. Three more, in trial cells of nitrides, gave no comparison, as the repeat found a lower start. No larger cell was tried.", "the_host": {"cells": "3 periodic cells with no surface, chosen from four or five for a low energy and no strong Bragg peak, though so small a cell can be partly ordered or demixed. Learned potentials quenched them from the melt (NEP89, under 1 GPa, at about 7 and 30 K/ps), with springs to keep hot anions from pairing. The learned PET-MAD-S 1.6 annealed each briefly and kept whichever of 330 or more local disturbances, swaps of unlike atoms among them, lowered it, and r²SCAN relaxed it to about zero stress. Such a glass can still settle further, and a deposited film can be more porous, less pure or crystalline.", "atoms_in_a_cell": {"N": 43, "Si": 26, "W": 43}, "in_r²SCAN_without_spin": {"density_g_cm3": 10.99, "one_cell's_rough_bulk_modulus_GPa": 190, "states_at_the_Fermi_level_per_eV_and_atom": 0.27, "mean_Bader_charges_e": {"N": -1.89, "Si": 1.61, "W": 0.91}}}, "over_the_hops": {"on_W_sites": {"substitution_energy_eV": {"count": 4, "mean": {"r²SCAN": 1.19, "PBEsol": 1.27, "RPBE": 1.31}, "r²SCAN's_range": [0.12, 2.49], "r²SCAN's_standard_error": 0.62, "methods'_agreement_beyond_0.05_eV": {"on_each_member's_sign": {"agree": 4, "disagree": 0}, "on_each_pair's_order": {"agree": 5, "disagree": 0, "too_close_to_tell": 1}}}, "binding_to_the_vacancy_eV": {"count": 3, "mean": {"r²SCAN": 0.81, "PBEsol": 0.66, "RPBE": 0.76}, "r²SCAN's_range": [-0.08, 1.54], "r²SCAN's_standard_error": 0.47, "methods'_agreement_beyond_0.05_eV": {"on_each_member's_sign": {"agree": 3, "disagree": 0}, "on_each_pair's_order": {"agree": 3, "disagree": 0}}}, "barrier_eV": {"count": 2, "mean": {"r²SCAN": 1.18, "PBEsol": 1.22, "RPBE": 1.03}, "r²SCAN's_range": [0.75, 1.61], "r²SCAN's_standard_error": 0.43, "methods'_agreement_beyond_0.05_eV": {"on_each_member's_sign": {"agree": 2, "disagree": 0}, "on_each_pair's_order": {"agree": 1, "disagree": 0}}}, "activation_over_the_host's_own_atom_eV": {"count": 1, "mean": {"r²SCAN": -0.75, "PBEsol": -0.56}, "methods'_agreement_beyond_0.05_eV": {"on_each_member's_sign": {"agree": 1, "disagree": 0}}}}}, "hops": [{"hop": 1, "cell": 1, "between_sites_of": "W", "no_barrier": "From both sites the guest relaxed to within 1 Å of one place, so it makes no hop between them.", "substitution_energy_eV": {"r²SCAN": 0.16, "PBEsol": 0.29, "RPBE": 0.33}, "binding_to_the_vacancy_eV": {"r²SCAN": -0.08, "PBEsol": -0.35, "RPBE": -0.09}, "barrier_of_the_host's_own_atom_eV": {"r²SCAN": 1.34, "PBEsol": 1.42, "RPBE": 1.16}, "vacancy's_formation_energy_with_no_guest_eV": {"PBEsol": 0.91, "RPBE": 0.62}, "in_r²SCAN": {"with_no_vacancy": {"distance_from_the_site_Å": 0.9, "neighbours": {"N": {"count": 2, "shortest_Å": 2.17, "mean_Å": 2.31}, "Si": {"count": 2, "shortest_Å": 2.67, "mean_Å": 2.74}, "W": {"count": 6, "shortest_Å": 2.89, "mean_Å": 3.02}}, "charge_e": 0.82, "volume_Å³": 15.8, "moment_μB": 0.0}, "at_the_start": {"neighbours": {"N": {"count": 2, "shortest_Å": 2.41, "mean_Å": 2.48}, "Si": {"count": 2, "shortest_Å": 2.59, "mean_Å": 2.66}, "W": {"count": 6, "shortest_Å": 2.87, "mean_Å": 3.08}}, "charge_e": 0.69, "volume_Å³": 17.3, "moment_μB": 0.0, "atoms_near": "N -1.99 1.09 0.81; N 0.59 -2.37 -0.73; Si 2.33 1.00 0.53; Si -0.78 1.10 -2.37; W 1.78 -0.81 2.10; W -2.48 -0.80 1.29; W -0.28 -2.64 1.18; N -0.98 -0.62 -2.69; W 0.94 2.51 -1.21; N -3.10 -1.04 -0.79; W -2.06 2.73 -0.08; W -0.71 -0.99 3.21; N 0.68 0.57 3.33"}}}, {"hop": 2, "cell": 1, "between_sites_of": "W", "doubts": ["Some of these results are doubtful; see the notes after them."], "barrier_eV": {"r²SCAN": 1.61, "PBEsol": 1.65, "RPBE": 1.36}, "end_over_start_eV": {"r²SCAN": 1.31, "PBEsol": 1.41, "RPBE": 1.01}, "substitution_energy_eV": {"r²SCAN": 0.12, "PBEsol": 0.25, "RPBE": 0.3}, "binding_to_the_vacancy_eV": {"r²SCAN": 0.96, "PBEsol": 0.92, "RPBE": 0.87}, "activation_over_the_host's_own_atom_eV": {"r²SCAN": -0.75, "PBEsol": -0.56}, "barrier_of_the_host's_own_atom_eV": {"r²SCAN": 1.41, "PBEsol": 1.29, "RPBE": 1.21}, "log10_of_the_hop's_rate_per_s": {"100 °C": {"r²SCAN": -8.8, "PBEsol": -9.3, "RPBE": -5.4, "spread": 3.9}, "400 °C": {"r²SCAN": 1.1, "PBEsol": 0.8, "RPBE": 3.0, "spread": 2.2}}, "in_r²SCAN": {"with_no_vacancy": {"distance_from_the_site_Å": 0.2, "neighbours": {"N": {"count": 2, "shortest_Å": 2.31, "mean_Å": 2.31}, "Si": {"count": 1, "shortest_Å": 2.74, "mean_Å": 2.74}, "W": {"count": 5, "shortest_Å": 2.82, "mean_Å": 2.97}}, "charge_e": 0.73, "volume_Å³": 17.7, "moment_μB": 0.0}, "at_the_start": {"neighbours": {"Si": {"count": 1, "shortest_Å": 2.86, "mean_Å": 2.86}, "W": {"count": 5, "shortest_Å": 2.89, "mean_Å": 3.07}}, "charge_e": 0.53, "volume_Å³": 20.3, "moment_μB": 0.0, "atoms_near": "N -1.99 1.40 -0.98; N 2.55 -0.45 0.51; N 0.25 -2.84 -0.01; Si -2.30 -0.46 1.65; W -0.48 0.79 2.73; W 2.49 -1.01 -1.32; N -1.17 2.40 1.45; W -0.89 0.83 -2.79; W 0.19 -2.18 -2.13; Si -1.63 2.87 -0.19; W 3.00 1.57 0.08; N -2.21 -2.22 1.40; Si 1.55 1.72 -2.56; Si -1.42 -3.16 -0.03; N -2.00 -2.42 -1.51; Si 1.83 1.89 2.38"}, "at_the_top": {"neighbours": {"N": {"count": 2, "shortest_Å": 2.06, "mean_Å": 2.18}, "Si": {"count": 2, "shortest_Å": 2.78, "mean_Å": 2.8}, "W": {"count": 2, "shortest_Å": 2.63, "mean_Å": 2.97}}, "charge_e": 0.94, "volume_Å³": 18.4, "moment_μB": 0.0, "atoms_near": "N 1.80 0.48 -0.89; N -0.12 -2.12 -0.89; W -0.89 1.39 2.04; Si -2.63 0.15 0.88; Si 1.13 -2.56 0.33; N -2.57 -1.59 0.52; Si -1.81 -2.50 -0.89; Si 1.44 2.48 1.62; W 2.11 -0.37 -2.51; Si 0.45 -0.27 3.33; N -1.53 2.99 0.66; W -0.23 -1.70 -3.05; N -2.31 2.01 -1.83; W 2.78 2.18 -0.61"}, "moving_most_across_the_top": "the guest", "at_the_end": {"neighbours": {"N": {"count": 1, "shortest_Å": 2.13, "mean_Å": 2.13}, "Si": {"count": 2, "shortest_Å": 2.54, "mean_Å": 2.66}, "W": {"count": 3, "shortest_Å": 2.64, "mean_Å": 3.06}}, "charge_e": 0.67, "volume_Å³": 18.3, "moment_μB": 0.0}, "jump_Å": 2.13, "neighbours_left_behind": 4, "other_atoms_that_moved_over_1_Å": [], "band": [[0.0, 0.0], [0.0, 0.01], [0.1, 0.04], [0.3, 0.21], [0.4, 0.79], [0.5, 1.11], [0.8, 1.42], [1.1, 1.52], [1.5, 1.45], [1.8, 1.34], [2.1, 1.27]], "moved_with_spin": false, "rise_in_the_cell's_pressure_from_start_to_top_GPa": 1.92, "estimated_change_at_a_relaxed_volume_eV": {"barrier": -0.08}}, "notes_on_the_results": {"doubts": ["At the start, a host atom lies over 1 Å from its place in the hop of the host's own atom."]}}, {"hop": 3, "cell": 2, "between_sites_of": "W", "no_barrier": "From both sites the guest relaxed to within 1 Å of one place, so it makes no hop between them.", "substitution_energy_eV": {"r²SCAN": 2.49, "PBEsol": 2.49, "RPBE": 2.5}, "binding_to_the_vacancy_eV": {"r²SCAN": 1.54, "PBEsol": 1.42, "RPBE": 1.52}, "barrier_of_the_host's_own_atom_eV": {"r²SCAN": 0.93, "PBEsol": 0.76, "RPBE": 0.6}, "vacancy's_formation_energy_with_no_guest_eV": {"r²SCAN": 1.03, "PBEsol": 1.45, "RPBE": 1.05}, "in_r²SCAN": {"with_no_vacancy": {"distance_from_the_site_Å": 0.2, "neighbours": {"N": {"count": 2, "shortest_Å": 2.48, "mean_Å": 2.53}, "Si": {"count": 3, "shortest_Å": 2.54, "mean_Å": 2.66}, "W": {"count": 10, "shortest_Å": 2.75, "mean_Å": 3.15}}, "charge_e": 0.6, "volume_Å³": 15.2, "moment_μB": 0.0}, "at_the_start": {"neighbours": {"N": {"count": 1, "shortest_Å": 2.53, "mean_Å": 2.53}, "Si": {"count": 3, "shortest_Å": 2.6, "mean_Å": 2.7}, "W": {"count": 7, "shortest_Å": 2.91, "mean_Å": 3.06}}, "charge_e": 0.47, "volume_Å³": 17.4, "moment_μB": 0.0, "atoms_near": "N 1.20 0.89 2.04; Si -2.53 0.29 -0.49; Si 2.65 0.33 -0.10; Si 1.13 -0.92 -2.44; W -1.22 -1.70 -2.02; W 1.09 -2.70 -0.47; W 0.68 2.61 1.22; W 1.69 -1.09 2.24; N 0.09 2.13 -2.25; W -0.69 0.69 2.97; W -2.00 2.25 1.03; N -1.58 -1.04 2.64; W -1.10 0.69 -3.02"}}}, {"hop": 4, "cell": 3, "between_sites_of": "W", "no_binding": "The guest's places with and without the vacancy are 1.1 Å apart, so the difference between two sites might count as binding.", "doubts": ["Some of these results are doubtful; see the notes after them."], "barrier_eV": {"r²SCAN": 0.75, "PBEsol": 0.79, "RPBE": 0.71}, "end_over_start_eV": {"r²SCAN": -0.1, "PBEsol": 0.0, "RPBE": -0.02}, "substitution_energy_eV": {"r²SCAN": 2.01, "PBEsol": 2.05, "RPBE": 2.09}, "barrier_of_the_host's_own_atom_eV": {"r²SCAN": 2.19, "PBEsol": 2.25, "RPBE": 2.16}, "log10_of_the_hop's_rate_per_s": {"100 °C": {"r²SCAN": 2.7, "PBEsol": 2.3, "RPBE": 3.3, "spread": 1.0}, "400 °C": {"r²SCAN": 7.5, "PBEsol": 7.3, "RPBE": 7.8, "spread": 0.5}}, "in_r²SCAN": {"with_no_vacancy": {"distance_from_the_site_Å": 0.2, "neighbours": {"N": {"count": 1, "shortest_Å": 2.16, "mean_Å": 2.16}, "Si": {"count": 2, "shortest_Å": 2.66, "mean_Å": 2.72}, "W": {"count": 7, "shortest_Å": 2.67, "mean_Å": 2.96}}, "charge_e": 0.6, "volume_Å³": 15.0, "moment_μB": 0.0}, "at_the_start": {"neighbours": {"N": {"count": 2, "shortest_Å": 2.2, "mean_Å": 2.22}, "Si": {"count": 2, "shortest_Å": 2.62, "mean_Å": 2.7}, "W": {"count": 5, "shortest_Å": 2.78, "mean_Å": 3.12}}, "charge_e": 0.88, "volume_Å³": 16.7, "moment_μB": 0.0}, "at_the_top": {"neighbours": {"N": {"count": 2, "shortest_Å": 2.14, "mean_Å": 2.33}, "Si": {"count": 2, "shortest_Å": 2.36, "mean_Å": 2.61}, "W": {"count": 2, "shortest_Å": 2.66, "mean_Å": 2.72}}, "charge_e": 0.82, "volume_Å³": 17.1, "moment_μB": 0.0, "atoms_near": "N -1.29 1.30 1.11; Si -0.25 -2.08 -1.10; N -1.72 -1.09 -1.48; W 2.42 1.10 0.08; N 2.37 -1.07 0.80; W 0.42 1.91 1.98; Si 1.13 1.51 -2.16; Si -2.77 0.43 1.14; N -2.79 -1.28 1.07"}, "moving_most_across_the_top": "the guest", "at_the_end": {"neighbours": {"N": {"count": 4, "shortest_Å": 2.31, "mean_Å": 2.42}, "Si": {"count": 1, "shortest_Å": 2.49, "mean_Å": 2.49}, "W": {"count": 4, "shortest_Å": 2.86, "mean_Å": 3.1}}, "charge_e": 1.13, "volume_Å³": 15.1, "moment_μB": 0.0}, "jump_Å": 1.89, "neighbours_left_behind": 5, "other_atoms_that_moved_over_1_Å": ["Si 1.7"], "band": [[0.0, 0.0], [0.4, 0.19], [0.5, 0.52], [0.7, 0.27], [0.6, 0.31], [0.4, 0.54], [0.5, 0.81], [1.0, 0.63], [1.3, 0.33], [1.7, -0.03], [1.9, -0.14]], "moved_with_spin": false, "rise_in_the_cell's_pressure_from_start_to_top_GPa": 0.55, "estimated_change_at_a_relaxed_volume_eV": {"barrier": 0.0}}, "notes_on_the_results": {"doubts": ["At the start, a host atom lies over 1 Å from its place in the hop of the host's own atom."]}}], "run_times": ["r²SCAN relaxations and elastic bands in our DFT code, for a hop into a vacancy, 4 runs (111 atoms): 34 to 45 s each on one H200.", "searches for lower electronic states, and single points in r²SCAN, PBEsol and RPBE, in our DFT code, 6 runs (111 to 112 atoms): 32 to 93 s each on one H200.", "a search for paths on the learned potential PET-MAD-S 1.6, 4 runs (111 atoms): 63 to 596 s each on 4 vCPUs (AMD EPYC, Intel Xeon).", "r²SCAN relaxations and elastic bands in our DFT code, for a hop into a vacancy, 4 runs (111 atoms): 19 to 58 s each on one H100.", "searches for lower electronic states, and single points in r²SCAN, PBEsol and RPBE, in our DFT code, 10 runs (111 to 112 atoms): 29 to 90 s each on one H100.", "r²SCAN relaxations in our DFT code, of a guest on the host's site, 4 runs (112 atoms): 130 to 254 s each on 8 vCPUs (AMD EPYC 9755).", "r²SCAN relaxation of an element's crystal in our DFT code, 2 runs (1 atoms): 9 to 19 s each on 8 vCPUs (AMD EPYC).", "PBEsol relaxation of an element's crystal in our DFT code, 2 runs (1 atoms): 7 to 16 s each on 8 vCPUs (AMD EPYC).", "RPBE relaxation of an element's crystal in our DFT code, 2 runs (1 atoms): 8 to 20 s each on 8 vCPUs (AMD EPYC)."]}